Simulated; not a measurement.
{"formula": "LaY4Ag5", "space_group": "P4/mmm", "property": "plasma frequency and Fermi velocity", "method": {"name": "r²SCAN", "program": "The DFT code and BoltzTraP2 26.3.1", "known_error": "In our tests on 28 metals, its plasma frequencies missed the measured ones by 13% in the median and were mostly too high, most of all in the magnets Fe and FeSn, at 1.7 and 2.6 times the measured."}, "notes": ["BoltzTraP2 interpolated the bands from 240 irreducible k-points. The sums over the Fermi surface are at 300 K, without spin–orbit coupling. The plasma frequency is Drude's, unscreened. All electrons are taken to have one mean free path λ, which isn't calculated. Correlations that make electrons heavier are left out."], "values": {"plasma_frequency_eV": 4.51, "rms_fermi_velocity_1e5_m_per_s": 5.53, "resistivity_times_mean_free_path_1e-16_ohm_m2": 13.8, "lowest_plasma_frequency_eV": 3.68, "highest_plasma_frequency_eV": 4.88, "resistivity_times_mean_free_path_along_best_axis_1e-16_ohm_m2": 11.8, "resistivity_times_mean_free_path_along_worst_axis_1e-16_ohm_m2": 20.6}, "structure": {"cell": {"a": 3.651, "c": 18.421}, "sites": [["La", "1a", 0, 0, 0], ["Y", "2g", 0, 0, 0.2071], ["Y", "2g", 0, 0, 0.4024], ["Ag", "1d", 0.5, 0.5, 0.5], ["Ag", "2h", 0.5, 0.5, 0.1146], ["Ag", "2h", 0.5, 0.5, 0.3042]], "relaxed_in": "r²SCAN", "starting_structure": "a calculated one from the Open Quantum Materials Database"}, "ground_state": {"method": "r²SCAN", "program": "dft", "energy_above_hull_meV_per_atom": 3, "magnetic_order": "none"}, "notes_on_the_results": {"notes": ["The plasma frequency is 4.88 eV in the ab plane and 3.68 along c, with a root mean square of 4.51. On their own k-mesh, these sums have 0.63 states per eV and atom at the Fermi level.", "The resistivity times λ is 11.8 × 10⁻¹⁶ Ω m² in the ab plane and 20.6 along c, with a harmonic mean of 13.8."]}, "run_times": {"this_property": ["r²SCAN single point with band energies (10 atoms, 256 k-points, bands at 45 k-points): 24 s on 4 vCPUs (AMD EPYC).", "r²SCAN single point with band energies, 4 runs (10 atoms, 256 k-points): from 13 s (bands at 108 k-points) to 19 s (bands at 320 k-points) on 16 vCPUs (AMD EPYC), summing to 64 s.", "BoltzTraP2, band interpolation and Boltzmann transport, 3 runs (10 atoms, 9 bands): from 6 s (45 irreducible k-points) to 8 s (240 irreducible k-points) on 4 vCPUs (AMD EPYC), summing to 22 s.", "Together these used 20 vCPU-minutes."]}}